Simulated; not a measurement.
{"material": "amorphous SiO₂/largely crystalline HfO₂ with an oxide layer of 50% Li and 50% P", "family": "dipole layers between amorphous silica and largely crystalline hafnia", "design": {"dopant": "Li", "codopant": "P", "share": 50}, "added_cations_1e14_per_cm2": {"Li": 3.63, "P": 3.63}, "method": "Learned potentials made this structure. NEP89 quenched the two films, and PET-MAD relaxed them, and then, with every mass set to 25 u, melted the middle of the stack at 5000 K, held it at 3200 K for 4.5 ps, cooled it to 1400 K in 9 ps and then to 100 K, and relaxed it. r²SCAN at 500 eV (PAW, Γ point, dipole correction) then relaxed it for up to 12 steps, towards 0.12 eV/Å. Atoms tagged 0 stayed where the potentials put them, and those tagged 2 moved as one body. The undoped stacks' and crystalline oxides' values were calculated beforehand in the DFT code, with the same PAW files. A threshold shift is the vacuum step of a blank, which is the same stack with a layer of HfO₂, less this stack's. In trials with P alone, no chain of bonds joined the silica to the hafnia in 3 of 16 cells. The shift of such a cell is that of two separate faces with the oxide between them, and not of a bonded gate stack.", "check_against_measurements": "This method missed its check: for six elements, differences between mean shifts were 0.32 V off, where 0.25 was allowed and predicting no change gives 0.44. That supports a large change's direction, and not its size. The other quantities are unchecked. No measured shift was compared for Li. No measured shift was compared for P.", "limits": "There is no silicon channel, gate metal or fixed charge, and the layer was put at the interface by hand. The potentials have no explicit long-range electrostatics. PET-MAD's energies favour large dipoles more than r²SCAN's do, so it probably exaggerates differences between layers. The slab's free faces can set its gap. The melt's height is fixed by an assumed volume for each oxide, which the added thickness mostly repeats.", "note": "This is one small glass. Its step scatters from glass to glass by 0.6 to 1.2 V, depending on the layer, so only the mean of many is a prediction. A state's shares are as the DFT code divides it among the atoms, and another division would give other shares.", "zero_of_the_shifts": "The blank only adds HfO₂ to HfO₂, which should shift nothing, yet its vacuum step lies 0.26 ± 0.05 V from that of the stack with no layer, for an unknown cause. So the zero of these shifts is unsure by about that much, and those from the blank were mostly more negative than the measured ones.", "threshold_shift_of_all_cells_V": {"mean": -0.717, "standard_error": 0.1, "cells": 127, "mean_from_the_stack_with_no_layer": -0.445}, "r2SCAN": {"vacuum_step_hafnia_less_silica_eV": -1.518, "slab_gap_eV": 3.996, "highest_filled_state_shares": {"O": 0.92, "Si": 0.05, "Hf": 0.0, "P": 0.0, "Li": 0.03}, "lowest_empty_state_shares": {"O": 0.42, "Si": 0.0, "Hf": 0.58, "P": 0.0, "Li": 0.0}, "threshold_shift_V": 0.017, "largest_force_left_eV_per_angstrom": 0.055, "dopants": {"Li": {"effective_coordination_number": 2.87, "oxygen_bond_angstrom": 1.944, "share_of_its_oxygens_on_Si": 0.55, "share_of_its_oxygens_on_Hf": 0.55}, "P": {"effective_coordination_number": 3.89, "oxygen_bond_angstrom": 1.538, "share_of_its_oxygens_on_Si": 0.12, "share_of_its_oxygens_on_Hf": 0.81}}, "Si_O_Si_bridges": 43, "oxygens_on_one_Si": 9, "O_O_bonds": 0}, "structure_from_the_learned_potentials": {"cell_angstrom": [10.5, 10.5, 29.0], "elements": "O Si O O O O Si O O O Si O O O Si O O Si O Si O Si O O O Si O Si Si O Si Si O O O O Si O O O O O Si O O O O O Si Si Si Si O O O O O O O O Si O O Si Si Si O O Si O Si O O Hf O Hf Hf Hf Hf O Hf O Hf Hf O O Hf O Hf O Hf O Hf O O Hf O O O Hf O Hf O O O O O O O O O O Hf O O O O O O O O O O O Hf Hf Hf O Hf O O Hf O O O O Hf O Hf O Hf O O O P O O O Li O Li O P O O P O O O Li O O Li P", "tags": "01010000100110100100010101110100001000111101111011010101101111101001001111221122122112121211222211111221222112212122211112221221111212111222212111111111111111111111", "positions_angstrom": [[2.121, 7.28, 5.321], [6.812, 9.384, 9.778], [10.264, 1.556, 8.056], [5.26, 1.774, 11.65], [2.691, 8.242, 7.811], [8.355, 8.876, 6.876], [4.831, 10.38, 6.205], [0.05, 10.174, 6.096], [9.684, 3.902, 9.194], [6.27, 8.581, 8.444], [0.687, 0.964, 6.833], [2.524, 8.07, 12.492], [1.122, 2.436, 10.166], [10.127, 7.461, 5.692], [2.368, 6.923, 11.341], [0.096, 8.623, 8.108], [5.405, 4.219, 6.471], [4.95, 5.679, 10.252], [1.073, 3.748, 7.661], [0.381, 2.865, 8.816], [3.674, 9.359, 5.627], [8.713, 3.673, 10.442], [3.021, 3.514, 5.798], [7.325, 0.369, 9.319], [0.8, 4.905, 5.338], [5.034, 3.328, 11.998], [6.453, 3.939, 12.534], [3.112, 9.333, 13.433], [0.868, 6.426, 5.905], [4.646, 4.15, 10.657], [1.425, 3.586, 6.086], [3.498, 0.993, 8.428], [4.831, 1.484, 5.731], [4.603, 10.494, 7.798], [7.121, 2.133, 7.193], [6.742, 6.724, 6.714], [9.913, 8.779, 6.646], [4.023, 2.496, 8.03], [3.47, 0.752, 9.99], [3.821, 3.661, 12.996], [7.98, 8.648, 10.551], [8.283, 5.166, 10.941], [6.857, 8.356, 6.958], [3.734, 6.695, 10.501], [2.005, 5.514, 12.134], [9.449, 2.905, 11.624], [6.072, 6.264, 11.346], [1.055, 6.288, 7.524], [2.287, 4.164, 13.053], [7.16, 5.327, 12.129], [1.317, 7.613, 8.414], [7.828, 6.58, 14.817], [0.813, 2.128, 5.683], [8.999, 7.831, 14.931], [2.126, 0.716, 7.575], [0.104, 0.568, 11.913], [7.921, 9.459, 13.343], [6.137, 9.443, 5.962], [7.421, 2.872, 9.862], [1.335, 7.307, 10.065], [4.484, 0.425, 11.2], [1.99, 10.031, 14.371], [5.238, 1.958, 17.845], [5.452, 5.758, 7.085], [7.315, 1.804, 8.654], [3.242, 7.932, 6.293], [4.287, 6.706, 6.478], [5.566, 9.733, 10.851], [4.372, 2.923, 6.487], [5.309, 5.519, 8.691], [0.394, 2.07, 11.645], [8.021, 5.88, 13.377], [7.651, 1.69, 19.333], [7.383, 5.726, 18.229], [2.469, 3.337, 21.658], [4.219, 4.752, 22.143], [10.101, 6.915, 16.857], [9.778, 1.467, 19.714], [4.219, 9.999, 22.157], [5.974, 5.864, 21.863], [5.674, 8.293, 19.498], [9.468, 3.334, 21.662], [0.719, 4.749, 22.143], [2.235, 7.022, 19.935], [2.521, 0.54, 16.955], [2.469, 0.612, 21.861], [7.891, 0.041, 17.788], [4.218, 8.625, 23.629], [0.986, 0.431, 15.804], [7.715, 3.376, 23.616], [3.914, 0.345, 18.343], [1.398, 5.17, 19.917], [9.47, 2.083, 23.245], [2.468, 8.585, 21.674], [4.216, 3.38, 23.614], [0.72, 9.997, 22.157], [7.311, 9.523, 15.794], [9.723, 0.743, 17.819], [2.088, 4.486, 14.657], [9.12, 8.047, 19.641], [7.822, 9.698, 19.789], [7.721, 4.749, 22.147], [0.719, 6.183, 23.674], [7.327, 7.082, 19.787], [4.22, 0.94, 23.674], [5.966, 3.339, 21.659], [5.967, 8.587, 21.674], [0.768, 2.634, 19.467], [7.412, 4.511, 19.911], [0.72, 0.939, 23.675], [0.722, 3.378, 23.614], [6.001, 7.108, 17.58], [2.47, 7.33, 23.253], [4.345, 4.251, 19.893], [7.725, 6.183, 23.677], [9.469, 0.606, 21.866], [5.971, 0.612, 21.863], [9.358, 6.178, 18.505], [0.277, 5.026, 16.176], [5.607, 9.664, 17.718], [3.434, 7.945, 16.285], [9.47, 5.862, 21.859], [9.467, 8.583, 21.672], [4.219, 6.184, 23.673], [6.102, 3.06, 19.589], [7.718, 9.997, 22.159], [5.97, 2.087, 23.244], [0.524, 0.009, 20.159], [2.493, 3.647, 19.182], [8.992, 8.578, 17.672], [0.983, 8.698, 16.504], [2.47, 2.088, 23.243], [4.48, 9.906, 20.068], [2.468, 5.864, 21.858], [3.35, 1.812, 19.468], [2.706, 8.898, 18.461], [5.412, 8.381, 16.026], [7.72, 0.938, 23.679], [9.471, 7.33, 23.253], [0.72, 8.625, 23.629], [5.971, 7.332, 23.254], [4.234, 7.078, 19.832], [7.715, 8.624, 23.63], [6.574, 3.869, 17.599], [2.252, 8.143, 17.213], [0.842, 2.524, 15.664], [1.707, 6.778, 17.721], [9.592, 10.28, 15.12], [6.116, 8.84, 12.822], [3.536, 10.475, 12.378], [9.136, 9.951, 11.759], [5.445, 2.98, 15.452], [6.136, 2.605, 16.681], [1.318, 2.946, 12.682], [6.352, 7.148, 14.784], [1.354, 3.956, 15.946], [2.324, 3.914, 17.14], [0.53, 7.868, 19.868], [4.529, 8.977, 14.186], [1.88, 1.216, 20.235], [8.263, 5.889, 16.208], [7.319, 1.632, 16.578], [8.784, 7.067, 10.239], [8.453, 9.377, 14.737]]}, "structure_after_r2SCAN": {"cell_angstrom": [10.5, 10.5, 29.0], "elements": "O Si O O O O Si O O O Si O O O Si O O Si O Si O Si O O O Si O Si Si O Si Si O O O O Si O O O O O Si O O O O O Si Si Si Si O O O O O O O O Si O O Si Si Si O O Si O Si O O Hf O Hf Hf Hf Hf O Hf O Hf Hf O O Hf O Hf O Hf O Hf O O Hf O O O Hf O Hf O O O O O O O O O O Hf O O O O O O O O O O O Hf Hf Hf O Hf O O Hf O O O O Hf O Hf O Hf O O O P O O O Li O Li O P O O P O O O Li O O Li P", "tags": "01010000100110100100010101110100001000111101111011010101101111101001001111221122122112121211222211111221222112212122211112221221111212111222212111111111111111111111", "positions_angstrom": [[2.121, 7.28, 5.321], [6.761, 9.305, 9.821], [10.264, 1.556, 8.056], [5.113, 1.623, 11.757], [2.691, 8.242, 7.811], [8.355, 8.876, 6.876], [4.831, 10.38, 6.205], [0.05, 10.174, 6.096], [9.688, 3.91, 9.187], [6.27, 8.581, 8.444], [0.687, 0.964, 6.833], [2.3, 7.874, 12.438], [1.074, 2.37, 10.164], [10.127, 7.461, 5.692], [2.187, 6.733, 11.296], [0.096, 8.623, 8.108], [5.405, 4.219, 6.471], [4.836, 5.525, 10.222], [1.073, 3.748, 7.661], [0.381, 2.865, 8.816], [3.674, 9.359, 5.627], [8.633, 3.586, 10.338], [3.021, 3.514, 5.798], [7.301, 0.309, 9.459], [0.8, 4.905, 5.338], [4.875, 3.198, 11.981], [6.3, 3.794, 12.512], [2.838, 9.175, 13.311], [0.868, 6.426, 5.905], [4.603, 3.968, 10.57], [1.425, 3.586, 6.086], [3.498, 0.993, 8.428], [4.831, 1.484, 5.731], [4.603, 10.494, 7.798], [7.148, 1.795, 7.097], [6.742, 6.724, 6.714], [9.913, 8.779, 6.646], [4.023, 2.496, 8.03], [3.44, 0.743, 9.975], [3.622, 3.623, 12.888], [7.91, 8.509, 10.552], [8.129, 5.036, 10.872], [6.857, 8.356, 6.958], [3.564, 6.459, 10.491], [1.735, 5.345, 12.06], [9.313, 2.746, 11.504], [5.917, 6.131, 11.335], [1.055, 6.288, 7.524], [2.064, 4.015, 12.991], [7.008, 5.161, 12.06], [1.317, 7.613, 8.414], [7.476, 6.381, 14.683], [0.813, 2.128, 5.683], [8.616, 7.639, 14.835], [2.126, 0.716, 7.575], [-0.038, 0.412, 11.813], [7.569, 9.244, 13.205], [6.137, 9.443, 5.962], [7.366, 2.841, 9.658], [1.236, 7.232, 10.026], [4.373, 0.297, 11.204], [1.69, 9.867, 14.21], [4.665, 1.707, 17.582], [5.452, 5.758, 7.085], [7.285, 1.637, 8.593], [3.242, 7.932, 6.293], [4.287, 6.706, 6.478], [5.461, 9.612, 10.842], [4.372, 2.923, 6.487], [5.309, 5.519, 8.691], [0.261, 1.917, 11.569], [7.883, 5.705, 13.288], [7.012, 1.389, 19.172], [6.891, 5.423, 18.055], [1.874, 3.004, 21.442], [3.624, 4.419, 21.928], [9.659, 6.674, 16.734], [9.178, 1.179, 19.578], [3.623, 9.666, 21.941], [5.378, 5.531, 21.648], [5.132, 7.972, 19.299], [8.872, 3.001, 21.446], [0.123, 4.416, 21.928], [1.685, 6.676, 19.72], [1.928, 0.366, 16.875], [1.873, 0.279, 21.645], [7.325, -0.221, 17.627], [3.622, 8.292, 23.413], [0.573, 0.245, 15.55], [7.12, 3.043, 23.401], [3.42, 0.055, 18.138], [0.815, 4.841, 19.689], [8.874, 1.75, 23.03], [1.873, 8.252, 21.458], [3.62, 3.047, 23.399], [0.125, 9.664, 21.941], [6.878, 9.27, 15.636], [9.106, 0.537, 17.691], [1.801, 4.308, 14.587], [8.59, 7.77, 19.446], [7.238, 9.389, 19.611], [7.126, 4.416, 21.931], [0.123, 5.85, 23.459], [6.799, 6.78, 19.596], [3.624, 0.608, 23.458], [5.371, 3.006, 21.444], [5.371, 8.254, 21.458], [0.239, 2.254, 19.338], [6.828, 4.193, 19.712], [0.124, 0.606, 23.46], [0.126, 3.045, 23.399], [5.51, 6.794, 17.381], [1.874, 6.997, 23.037], [3.747, 3.979, 19.723], [7.129, 5.85, 23.462], [8.873, 0.273, 21.65], [5.376, 0.279, 21.648], [8.855, 5.898, 18.344], [-0.168, 4.803, 15.947], [5.11, 9.38, 17.51], [2.987, 7.672, 16.042], [8.875, 5.529, 21.644], [8.872, 8.25, 21.456], [3.624, 5.852, 23.457], [5.484, 2.763, 19.366], [7.122, 9.664, 21.943], [5.374, 1.754, 23.028], [-0.122, -0.352, 19.943], [1.924, 3.287, 19.045], [8.512, 8.324, 17.502], [0.541, 8.428, 16.258], [1.874, 1.755, 23.027], [3.935, 9.583, 19.854], [1.872, 5.531, 21.643], [2.892, 1.486, 19.334], [2.247, 8.651, 18.201], [4.996, 8.085, 15.853], [7.124, 0.605, 23.463], [8.875, 6.997, 23.037], [0.124, 8.292, 23.413], [5.376, 7.0, 23.039], [3.672, 6.778, 19.603], [7.119, 8.291, 23.415], [6.041, 3.594, 17.382], [1.803, 7.874, 16.971], [0.406, 2.334, 15.407], [1.266, 6.509, 17.495], [9.169, 10.092, 14.986], [5.819, 8.52, 12.737], [3.306, 10.283, 12.245], [8.976, 9.8, 11.717], [4.959, 2.732, 15.205], [5.61, 2.344, 16.452], [1.149, 2.752, 12.655], [5.997, 6.924, 14.538], [0.924, 3.743, 15.771], [1.805, 3.636, 17.022], [0.016, 7.573, 19.58], [4.23, 8.815, 14.078], [1.327, 0.74, 19.919], [7.823, 5.652, 16.065], [6.772, 1.353, 16.375], [8.689, 6.921, 10.24], [8.049, 9.163, 14.614]]}, "run_times": ["melt and quench of 2 cells with the learned potential PET-MAD, 64 runs (164 atoms): 2,331 to 5,961 s each on 4 vCPUs (AMD EPYC, Intel Xeon).", "r²SCAN relaxation, 128 runs (164 atoms): 110 to 1,378 s each on 16 vCPUs (AMD EPYC, Intel Xeon).", "HSE06 single point, 4 runs (164 atoms): 411 to 694 s each on 16 vCPUs (AMD EPYC, Intel Xeon)."]}